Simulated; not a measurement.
{"formula": "Hf3CoRh2", "space_group": "P4/mmm", "property": "plasma frequency and Fermi velocity", "method": {"name": "r²SCAN", "program": "The DFT code and BoltzTraP2 26.3.1", "known_error": "In our tests on 28 metals, its plasma frequencies missed the measured ones by 13% in the median and were mostly too high, most of all in the magnets Fe and FeSn, at 1.7 and 2.6 times the measured."}, "notes": ["BoltzTraP2 interpolated the bands from 4650 irreducible k-points. The sums over the Fermi surface are at 300 K, without spin–orbit coupling. The plasma frequency is Drude's, unscreened. All electrons are taken to have one mean free path λ, which isn't calculated. Correlations that make electrons heavier are left out.", "These are the figures of the magnetic order that is given, and can change much with that order.", "The remaining notes are on the crystal's structure and ground state.", "r²SCAN puts the magnetic metals Cr, Fe and Co too low in energy beside many of their compounds, so one that has been made can seem unstable, most of all where that element is among its competing phases.", "r²SCAN can give a metal moments that are too large, or that the real one lacks, and can choose the wrong order."], "values": {"plasma_frequency_eV": 4.57, "rms_fermi_velocity_1e5_m_per_s": 4.81, "resistivity_times_mean_free_path_1e-16_ohm_m2": 11.9, "lowest_plasma_frequency_eV": 2.1, "highest_plasma_frequency_eV": 5.39, "resistivity_times_mean_free_path_along_best_axis_1e-16_ohm_m2": 8.62, "resistivity_times_mean_free_path_along_worst_axis_1e-16_ohm_m2": 48.6}, "structure": {"cell": {"a": 3.24, "c": 9.619}, "sites": [["Hf", "1a", 0, 0, 0], ["Hf", "2g", 0, 0, 0.3383], ["Co", "1d", 0.5, 0.5, 0.5], ["Rh", "2h", 0.5, 0.5, 0.1659]], "relaxed_in": "r²SCAN", "starting_structure": "a calculated one from the Alexandria database"}, "ground_state": {"method": "r²SCAN", "program": "dft", "energy_above_hull_meV_per_atom": 36, "magnetic_order": "antiferromagnetic"}, "notes_on_the_results": {"notes": ["The plasma frequency is 5.39 eV in the ab plane and 2.10 along c, with a root mean square of 4.57. On their own k-mesh, these sums have 0.58 states per eV and atom at the Fermi level.", "The resistivity times λ is 8.62 × 10⁻¹⁶ Ω m² in the ab plane and 48.6 along c, with a harmonic mean of 11.9."]}, "run_times": {"this_property": ["r²SCAN single point with band energies, 24 runs (12 atoms, 484 k-points, spin-polarised): from 34 s (bands at 56 k-points) to 90 s (bands at 320 k-points) on 16 vCPUs (AMD EPYC), summing to 26 min.", "BoltzTraP2, band interpolation and Boltzmann transport, 5 runs (12 atoms): from 7 s (20 bands, 56 irreducible k-points) to 44 s (22 bands, 1,740 irreducible k-points) on 4 vCPUs (AMD EPYC), summing to 84 s.", "BoltzTraP2, band interpolation and Boltzmann transport (12 atoms, 22 bands, 4,650 irreducible k-points): 4.0 min on 32 vCPUs (AMD EPYC).", "Together these used 9.1 vCPU-hours."]}}